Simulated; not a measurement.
{"formula": "FrAu3Se2", "space_group": "P-3m1", "property": "refractive index and optical absorption", "method": {"name": "r²SCAN+rVV10 by independent particles, moved to HSE06's gap, without excitons, local fields, phonons or spin–orbit coupling", "program": "dft", "known_error": "In our tests on 54 crystals with direct gaps over 1.2 eV, it missed the refractive index measured below the gap by 3% on average, while Abbe numbers were about a quarter too high, and absorption near the edge was often only half the measured."}, "notes": ["The onsets share the error of HSE06's gap. In our tests on 150 semiconductors to which it gave 1 to 4 eV, HSE06 missed the measured gap by 0.3 eV on average, and was up to about 1 eV too narrow in ionic ones.", "The remaining notes are on the crystal's structure and ground state.", "Nearly all the compounds of Fr from which the hull is built are copies of like elements' compounds, so a missing competing phase is likelier than usual.", "The gap in r²SCAN+rVV10 is typically 20 to 30% too narrow, by our tests.", "With spin–orbit coupling a gap in r²SCAN+rVV10 is usually too narrow, so it needn't be nearer the real one than the gap without."], "caution": "Some of these results are doubtful; see the notes after them.", "values": {"refractive_index_at_long_wavelengths": 2.52, "electronic_permittivity": 6.36, "refractive_index_at_589_nm": 2.74, "refractive_index_at_589_nm_by_polarisation": {"across c": 2.8, "along c": 2.62}, "birefringence_at_long_wavelengths": 0.119, "birefringence_at_589_nm": 0.18, "abbe_number": 7.8, "onset_of_direct_absorption_at_1_per_μm_eV": 2.78, "onset_above_band_gap_eV": 0.22, "onset_of_direct_absorption_at_10_per_μm_eV": 3.18, "direct_absorption_at_589_nm_per_μm": 0, "efficiency_of_an_ideal_solar_cell_0.5_μm_thick_by_direct_absorption_percent": 6.6}, "structure": {"cell": {"a": 6.397, "c": 5.076}, "sites": [["Fr", "1a", 0, 0, 0], ["Au", "3f", 0.5, 0, 0.5], ["Se", "2d", "1/3", "2/3", 0.1839]], "relaxed_in": "r²SCAN+rVV10", "starting_structure": "a guess, made by putting other elements into another crystal's structure, with its cell estimated from like compounds, by learned potentials and a fit to DFT's volumes"}, "ground_state": {"method": "r²SCAN+rVV10", "program": "dft", "energy_above_hull_meV_per_atom": 0, "magnetic_order": "none"}, "notes_on_the_results": {"notes": ["Every transition is moved up by 0.49 eV, which makes the least direct gap 2.77 eV, as in HSE06. The band gap in HSE06 is 2.57 eV, and without phonons nothing is absorbed between the two.", "The transition across r²SCAN+rVV10's least direct gap, at A, is allowed: its Kane energy 2|p|²/m is 3.64 eV, as a mean over polarisations (4.9 across c and 1.1 along c). Several states lie at each end, and the Kane energy is summed over those at one end.", "The polarisations' onsets lie close together: their spread, from where one reaches 1 per μm to where all do, is 0.05 eV.", "Up to 10 eV, the mean ε₂, smoothed by 0.1 eV, has peaks of 7.2 at 3.7 eV, 9.4 at 5.5 eV and 4.7 at 8.1 eV.", "Sunlight (AM1.5G) offers 5.4 mA/cm² above the band gap of 2.57 eV, of which a film 500 nm thick on a mirror, with no reflection at its front, absorbs 3.2 by direct transitions. With only the radiative loss of a perfect absorber with that gap, a film's efficiency would be 6.6%.", "Spin–orbit coupling, which is left out, narrows the least direct gap by 0.30 eV, and may move the onsets by as much. The Abbe number would be lower, with the edge so near to blue light."]}, "run_times": {"this_property": ["HSE06 single point with band energies (6 atoms, 60 k-points, bands at 4 k-points): 19 s on 16 vCPUs (Intel Xeon).", "r²SCAN+rVV10 single point with independent-particle optics, 2 runs (6 atoms, 150 k-points): 20 s (1 k-point for the optics, 12 empty bands) and 6.8 min (33 empty bands, k·p interpolation between the k-points) on 4 vCPUs (Intel Xeon).", "Together these used 34 vCPU-minutes."]}}